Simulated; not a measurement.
{"formula": "SrSiN2", "space_group": "P2_1/c", "property": "doping limits", "method": {"name": "r²SCAN supercells of the charged native defects, at one k-point, corrected for their size, and set against HSE06's band edges", "program": "VASP 6.6.1, with our DFT code for the band edges and the permittivity, and pydefect 0.10.1 for the correction", "known_error": "Where two crystals' limits differed by 0.75 eV or more, the one with the lower value had reached the higher measured carrier density in 26 of 26 p-type pairs, mostly against three oxides, and 36 of 47 n-type ones, and in wide gaps the limits can be too hopeful by 0.7 eV or more."}, "notes": ["The limits are from vacancies of Sr, Si and N; interstitial Sr, Si and N; the antisites N on Sr, N on Si, Sr on N, Si on N and Si on Sr. Net charges are in brackets, with any spin. With its electrons paired, each is taken at its usual charges, or, if it has none, at growing charges of both signs, up to one that is too great for it, and beyond 4 only as far as its ions' full charges lead. Unpaired electrons are tried where one of those states has a level for them. A listed state needn't be the defect's stable one anywhere in the gap, and at a high charge may include carriers that the host traps beside it. The supercell has 64 atoms, and its images lie 9.6 Å apart. There, at one mean-value k-point, away from Γ, VASP relaxed 129 defect structures with PBEsol, and then, with r²SCAN, each defect's best at each charge that it held. A relaxation stops, often at its first step in the second functional, once it is predicted to gain under 4 meV more in the first or 8 meV in the second, and that gain is counted. One that runs out of steps may have up to 50 meV left. The size correction (after Kumagai and Oba) uses a static permittivity of 13.7 to 16.0 by axis.", "A limit is the Fermi level at which the first of these native defects costs nothing, and says nothing of whether a dopant dissolves or is shallow.", "The remaining notes are on the crystal's structure and ground state.", "The gap in r²SCAN is typically 20 to 30% too narrow, by our tests."], "values": {"host_band_gap_eV": 4.08, "p_type_limit_above_valence_band_eV": 0.06, "n_type_limit_below_conduction_band_eV": 0.45, "growth_for_these_limits": "the best for each doping"}, "structure": {"cell": {"a": 5.995, "b": 7.273, "c": 5.509, "beta": 113.49}, "sites": [["Sr", "4e", 0.1617, 0.0707, 0.3241], ["Si", "4e", 0.3926, 0.6413, 0.4343], ["N", "4e", 0.2819, 0.7274, 0.1188], ["N", "4e", 0.2932, 0.0899, 0.9162]], "relaxed_in": "r²SCAN", "starting_structure": "a measured one from the Crystallography Open Database"}, "ground_state": {"method": "r²SCAN", "program": "our DFT code", "energy_above_hull_meV_per_atom": 0, "magnetic_order": "none"}, "notes_on_the_results": {"notes": ["Aligned by the mean electrostatic potential, HSE06's valence-band top lies 0.58 eV below r²SCAN's, and its conduction-band bottom 0.09 eV above r²SCAN's, whose gap is 3.41 eV with the supercell's settings. The chemical potentials are bounded by the crystal's competing phases, calculated in our DFT code with r²SCAN at 0 K, and by N₂ at 1000 K and 1 bar, with free energies from CODATA and the NIST-JANAF tables. Any lower form of its own formula is ignored.", "p-type limit: 0.06 eV, counted from the valence-band top into the gap. With the Fermi level there, the N vacancy (3+) costs nothing. This is in the growth that favours p-type doping most, with chemical potentials, counted from the elements at 0 K, of −0.79 eV for Sr, −2.72 eV for Si and −1.03 eV for N, in equilibrium with N₂ gas at 1000 K and 1 bar and solid Sr₅Si₂N₆ from the Materials Project.", "In that growth, with the Fermi level at the valence-band top, the formation energies, in the order in which the donors would pin it, are −0.19 eV for the N vacancy (3+), 0.04 eV for the N vacancy (2+, spin 1/2), 2.57 eV for Sr on N (5+), 0.58 eV for the N vacancy (+), 2.47 eV for Sr on N (4+, spin 1/2), 3.67 eV for Si on N (5+), 1.49 eV for interstitial Sr (2+), 2.54 eV for Sr on N (3+), 3.48 eV for interstitial Si (4+), 4.03 eV for Si on N (4+, spin 1/2), 3.38 eV for interstitial N (3+), 3.58 eV for interstitial Si (3+, spin 1/2), 4.77 eV for Si on N (3+), 3.26 eV for interstitial N (2+, spin 1/2), 3.72 eV for Si on Sr (2+), 4.58 eV for Sr on N (2+, spin 1/2), 4.87 eV for N on Si (2+, spin 1/2), 5.95 eV for Si on N (2+, spin 1/2), 3.09 eV for interstitial N (+, spin 1), 4.57 eV for Si on Sr (+, spin 1/2), 4.86 eV for interstitial Sr (+, spin 1/2), 5.67 eV for N on Si (+), 6.68 eV for Sr on N (+), 6.84 eV for Si on N (+) and 7.36 eV for N on Sr (+). Where a defect costs more at a greater charge, by these energies it never takes that charge with the Fermi level in the gap. For a lower form of N on Sr (+) there is only a rough estimate from PBEsol, by which it would pin the Fermi level later. Around the N vacancy (3+), its 2 nearest Si (at first 1.77 Å away) move about 0.25 Å outwards.", "n-type limit: 0.45 eV, counted from the conduction-band bottom into the gap. With the Fermi level there, the Sr vacancy (2−) costs nothing. This is in the growth that favours n-type doping most, with chemical potentials, counted from the elements at 0 K, of −0.06 eV for Sr, −1.26 eV for Si and −2.12 eV for N, in equilibrium with solid Sr₅Si₂N₆ from the Materials Project and solid Sr₂Si from the Materials Project.", "In that growth, with the Fermi level at the conduction-band bottom, the formation energies, in the order in which the acceptors would pin it, are −0.89 eV for the Sr vacancy (2−), −1.39 eV for the Si vacancy (4−), −0.59 eV for the Si vacancy (5−, spin 1/2), 0.47 eV for the Si vacancy (3−, spin 1/2), 1.83 eV for N on Si (5−), 1.44 eV for interstitial N (3−), 1.91 eV for the N vacancy (3−), 2.61 eV for N on Si (4−, spin 1/2), 2.15 eV for N on Sr (3−), 1.72 eV for the N vacancy (2−, spin 1/2), 6.21 eV for N on Si (7−), 7.53 eV for N on Si (8−, spin 1/2), 4.08 eV for N on Si (3−), 2.76 eV for interstitial N (2−, spin 1/2), 4.16 eV for Si on N (3−), 1.71 eV for the N vacancy (−), 3.67 eV for N on Sr (2−, spin 1/2), 3.69 eV for Si on N (2−, spin 1/2), 9.12 eV for Sr on N (4−, spin 1/2), 4.66 eV for N on Si (2−, spin 1/2), 2.74 eV for interstitial N (−), 8.46 eV for Sr on N (3−, spin 1), 3.21 eV for Si on N (−), 8.21 eV for Sr on N (2−, spin 1/2), 6.14 eV for N on Si (−), 6.78 eV for N on Sr (−) and 8.25 eV for Sr on N (−, spin 1). Where a defect costs more at a greater charge, by these energies it never takes that charge with the Fermi level in the gap. For N on Sr (5−), a lower form of N on Si (7−) and a lower form of Sr on N (3−, spin 1) there is only a rough estimate from PBEsol, by which each would pin the Fermi level later. Around the Sr vacancy (2−), its 7 nearest N (at first 2.58 to 3.04 Å away) move about 0.1 Å outwards, and its nearest Si (at first 3.09 Å away) moves by under 0.05 Å on average.", "HSE06 often falls short in a gap this wide. DD-RSH-CAM, a hybrid whose exact exchange follows the crystal's screening in r²SCAN, puts the band edges 4.8 eV apart, by our DFT code and without spin–orbit coupling. With its edges in place of HSE06's, the same defects would give a p-type limit of 0.55 eV and an n-type limit of 0.72 eV. In our tests on four oxides and nitrides, published n-type limits lay within about 0.2 eV of DD-RSH-CAM's, and three p-type ones between the two hybrids'.", "N on Sr (3+), N on Sr (2+), N on Si (3+), Si on N (7+) and Si on N (6+) are left out, since each doesn't hold that charge here, and takes electrons from the valence band or from distant atoms. N on Si (6−) is left out, since it doesn't hold that charge here, and gives electrons to the conduction band or to distant atoms. Whether a defect holds a charge was tested only in PBEsol or r²SCAN, so a state that is left out might be held with the Fermi level between r²SCAN's band edge and HSE06's. The p-type limit lies beyond r²SCAN's own band edge, so such a state could pin the Fermi level sooner."]}, "run_times": {"this_property": ["Our DFT code, r²SCAN single point (16 atoms, 48 k-points): 7 s on 4 vCPUs (AMD EPYC).", "Our DFT code, HSE06 single point with band energies (16 atoms, 24 k-points, bands at 3 k-points): 47 s on 16 vCPUs (AMD EPYC).", "Our DFT code, r²SCAN single point with band energies (16 atoms, 90 k-points, bands at 4 k-points): 13 s on 4 vCPUs (AMD EPYC).", "Our DFT code, r²SCAN DFPT Γ-point phonons, permittivity and Born charges with their ground state (16 atoms, 48 k-points, further k-points of its own for the field's response): 28 s on 16 vCPUs (AMD EPYC).", "pydefect, finite-size charge corrections, 184 runs: 2 to 4 s each on 4 vCPUs, summing to 7.5 min.", "Our DFT code, r²SCAN DFPT permittivity and Born charges with their ground state (16 atoms, 48 k-points, further k-points of its own for the field's response): 12 s on 16 vCPUs (AMD EPYC).", "Our DFT code, RPA@r²SCAN dielectric matrix at one q-point with its ground state (16 atoms, 4 k-points, 919 empty bands, 150 eV screening cutoff): 19 s on 16 vCPUs (AMD EPYC).", "Our DFT code, DD-RSH-CAM single point (16 atoms, 24 k-points): 33 s on 16 vCPUs (AMD EPYC).", "Our DFT code, DD-RSH-CAM's screened stand-in single point with band energies (16 atoms, 24 k-points, bands at 3 k-points): 80 s on 16 vCPUs (Intel Xeon).", "Its runs, timed or not, include those on the perfect crystal, and any on an element, but not those behind its hull of competing phases."]}}